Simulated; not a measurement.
{"material": "amorphous SiO₂/largely crystalline HfO₂ with an oxide layer of 50% Ga and 50% In, at 10.9×10¹⁴ cations/cm²", "family": "thinner and thicker dipole layers between amorphous silica and largely crystalline hafnia", "design": {"dopant": "In", "codopant": "Ga", "share": 50, "cations": 12}, "added_cations_1e14_per_cm2": {"Ga": 5.44, "In": 5.44}, "method": "Learned potentials made this structure. NEP89 quenched the two films, and PET-MAD relaxed them, and then, with every mass set to 25 u, melted the middle of the stack at 5000 K, held it at 3200 K for 4.5 ps, cooled it to 1400 K in 9 ps and then to 100 K, and relaxed it. r²SCAN at 500 eV (PAW, Γ point, dipole correction) then relaxed it for up to 12 steps, towards 0.12 eV/Å. Atoms tagged 0 stayed where the potentials put them, and those tagged 2 moved as one body. The undoped stacks' and crystalline oxides' values were calculated beforehand in the DFT code, with the same PAW files. A threshold shift is the vacuum step of a blank, which is the same stack with a layer of HfO₂, less this stack's. The blank's layer has as many cations as this one. What HSE06 adds to the blank is taken from a blank with eight. No cell was tested for whether bonds still join the silica to the hafnia.", "check_against_measurements": "At this dose the method failed its check. With La, Al and Y, mean shifts from the blank were 0.37 V off, where predicting no shift gives 0.29, though the three came out in the measured order. From the stack with no layer, which wasn't the check's zero, they were 0.20 V off. The measured values were interpolated or scaled from other doses, and the other elements and quantities are unchecked at this one. No measured shift was compared for Ga. No measured shift was compared for In.", "limits": "There is no silicon channel, gate metal or fixed charge, and the layer was put at the interface by hand. The potentials have no explicit long-range electrostatics. PET-MAD's energies favour large dipoles more than r²SCAN's do, so it probably exaggerates differences between layers. The slab's free faces can set its gap. The melt's height is fixed by an assumed volume for each oxide, which the added thickness mostly repeats.", "note": "This is one small glass. Its step scatters from glass to glass by 0.6 to 1.2 V, depending on the layer, so only the mean of many is a prediction. A state's shares are as the DFT code divides it among the atoms, and another division would give other shares.", "zero_of_the_shifts": "The blank only adds HfO₂ to HfO₂, which should shift nothing, yet its vacuum step lies 0.41 ± 0.05 V from that of the stack with no layer, for an unknown cause. So the zero of these shifts is unsure by about that much, and those from the blank were mostly more negative than the measured ones. This layer's mean shift is negative from the blank and positive from the stack with no layer, so the calculation doesn't show which way it moves a threshold.", "threshold_shift_of_all_cells_V": {"mean": -0.045, "standard_error": 0.074, "cells": 126, "mean_from_the_stack_with_no_layer": 0.359}, "r2SCAN": {"vacuum_step_hafnia_less_silica_eV": -2.137, "slab_gap_eV": 2.913, "highest_filled_state_shares": {"Si": 0.03, "O": 0.94, "Hf": 0.0, "Ga": 0.01, "In": 0.01}, "lowest_empty_state_shares": {"Si": 0.02, "O": 0.55, "Hf": 0.05, "Ga": 0.05, "In": 0.34}, "threshold_shift_V": 0.554, "largest_force_left_eV_per_angstrom": 0.097, "dopants": {"Ga": {"effective_coordination_number": 4.33, "oxygen_bond_angstrom": 1.87, "share_of_its_oxygens_on_Si": 0.3, "share_of_its_oxygens_on_Hf": 0.7}, "In": {"effective_coordination_number": 4.59, "oxygen_bond_angstrom": 2.117, "share_of_its_oxygens_on_Si": 0.21, "share_of_its_oxygens_on_Hf": 0.71}}, "Si_O_Si_bridges": 41, "oxygens_on_one_Si": 14, "O_O_bonds": 0}, "structure_from_the_learned_potentials": {"cell_angstrom": [10.5, 10.5, 30.0], "elements": "Si Si O O O O O Si O O Si O O O Si O O O Si O O Si Si O O O O Si O O O O Si O Si O Si O Si O O O O O Si O Si Si Si O O Si Si O O O O O O Si O O O O O Si O Si Si O Si O O O O Hf O Hf Hf Hf O O O O O O Hf Hf Hf O O O Hf Hf Hf O O O O O Hf O O O O Hf Hf O O Hf O Hf O O O Hf Hf O O O Hf Hf O O Hf O Hf Hf O Hf O Hf O O O O O O O O O O O O O O Ga O O Ga O O O O O O O In In Ga O In Ga Ga O In O In In O O O O Ga", "tags": "000111010100000011001001000110110001111011011111100000000101101100010110222122122112112112122112112122221111222212121212121111222122111111112222111111111111111111111111111111", "positions_angstrom": [[7.484, 8.54, 6.267], [7.099, 0.85, 6.255], [1.597, 6.34, 5.924], [8.13, 9.051, 11.077], [4.946, 4.119, 12.211], [7.648, 0.701, 12.193], [4.735, 9.194, 8.933], [0.215, 7.664, 17.603], [6.748, 2.186, 5.389], [0.055, 0.291, 11.009], [2.865, 2.581, 6.392], [6.34, 3.605, 7.5], [8.898, 7.745, 6.314], [1.711, 3.65, 5.955], [1.023, 4.974, 6.566], [5.766, 0.5, 7.155], [4.268, 6.786, 11.08], [7.063, 2.972, 11.371], [5.43, 6.338, 6.03], [4.28, 2.982, 5.752], [5.543, 9.578, 11.969], [6.027, 9.98, 8.406], [9.657, 0.68, 8.086], [9.641, 2.554, 11.522], [5.428, 6.012, 7.646], [2.886, 7.628, 7.881], [1.308, 4.886, 8.168], [3.026, 5.799, 10.89], [1.747, 6.499, 10.236], [9.919, 5.189, 6.374], [6.6, 0.194, 9.748], [9.514, 4.44, 15.442], [6.574, 5.019, 8.282], [10.076, 2.051, 8.88], [5.82, 3.424, 5.959], [1.744, 2.328, 10.35], [6.925, 10.126, 11.244], [3.357, 3.419, 14.332], [9.759, 6.011, 15.311], [6.456, 7.503, 5.601], [4.598, 2.468, 10.192], [10.02, 5.238, 10.333], [7.07, 8.876, 7.815], [8.328, 6.822, 15.46], [5.673, 3.552, 10.852], [6.188, 4.719, 9.82], [8.196, 2.236, 12.259], [3.9, 4.559, 13.357], [9.691, 9.442, 10.594], [3.097, 2.569, 7.991], [2.08, 8.963, 5.795], [1.762, 10.338, 6.626], [2.645, 7.499, 6.277], [8.332, 1.097, 7.275], [2.472, 10.2, 8.069], [7.482, 9.965, 5.455], [10.321, 6.966, 8.325], [2.705, 9.017, 10.336], [4.007, 6.961, 5.587], [0.576, 5.869, 9.298], [2.626, 5.344, 12.516], [2.395, 1.121, 5.871], [9.462, 9.858, 9.019], [3.242, 4.478, 10.008], [0.201, 0.15, 6.955], [9.241, 6.435, 7.204], [7.943, 5.784, 7.895], [0.158, 1.84, 10.451], [3.154, 8.936, 8.803], [10.419, 8.154, 11.206], [3.104, 2.905, 9.595], [5.884, 4.93, 5.303], [5.727, 4.22, 22.681], [5.73, 7.72, 22.674], [8.255, 0.726, 22.875], [8.114, 5.97, 19.398], [8.252, 7.724, 22.872], [4.471, 0.72, 24.258], [5.378, 0.834, 20.564], [9.72, 4.222, 24.27], [3.001, 7.717, 22.865], [0.12, 6.48, 13.941], [3.322, 8.668, 13.213], [0.48, 0.733, 22.677], [9.234, 4.24, 19.01], [9.625, 6.004, 20.736], [4.472, 4.218, 24.264], [8.136, 2.481, 19.164], [5.429, 7.809, 20.582], [5.761, 2.472, 24.638], [4.99, 1.036, 15.135], [0.476, 4.22, 22.687], [9.721, 7.723, 24.259], [6.577, 6.167, 14.275], [0.297, 4.126, 20.502], [3.321, 2.466, 24.693], [9.59, 2.399, 20.664], [6.528, 4.373, 15.359], [0.512, 9.474, 24.621], [4.409, 9.537, 21.017], [1.889, 9.47, 23.154], [0.479, 7.719, 22.676], [3.005, 0.723, 22.868], [3.322, 9.468, 24.679], [6.941, 6.015, 21.027], [0.299, 0.747, 20.425], [2.872, 2.545, 19.005], [6.854, 7.704, 19.086], [8.571, 5.978, 24.692], [9.724, 0.724, 24.261], [5.732, 0.73, 22.679], [1.885, 2.47, 23.167], [6.899, 9.552, 20.934], [5.76, 9.471, 24.626], [1.651, 2.366, 20.995], [7.137, 5.972, 23.163], [0.608, 0.481, 17.291], [8.252, 4.223, 22.884], [2.7, 7.717, 15.816], [3.322, 5.973, 24.689], [0.279, 7.711, 20.605], [7.139, 9.474, 23.162], [4.353, 2.703, 20.395], [6.69, 4.403, 18.786], [8.047, 9.486, 19.218], [3.774, 0.674, 19.175], [4.47, 7.717, 24.253], [1.884, 5.967, 23.166], [8.574, 9.473, 24.69], [4.138, 7.6, 17.068], [0.511, 5.975, 24.638], [7.137, 2.474, 23.169], [9.6, 9.428, 20.579], [0.954, 1.999, 18.619], [3.882, 8.151, 19.004], [6.452, 8.236, 14.369], [6.927, 2.442, 20.87], [1.638, 6.102, 21.041], [1.337, 7.33, 18.781], [1.905, 4.356, 19.24], [8.573, 2.472, 24.697], [5.76, 5.971, 24.63], [0.513, 2.47, 24.64], [3.001, 4.219, 22.881], [1.64, 9.37, 21.083], [0.178, 6.423, 16.595], [8.074, 3.333, 15.405], [4.056, 2.875, 17.266], [7.771, 5.909, 12.806], [4.018, 8.564, 11.474], [1.357, 10.101, 18.856], [2.003, 1.144, 16.102], [0.18, 9.06, 16.816], [4.344, 6.058, 20.521], [6.644, 0.714, 18.929], [9.372, 7.628, 18.651], [5.909, 6.694, 16.514], [4.867, 9.597, 14.263], [5.389, 4.565, 17.09], [7.048, 8.192, 16.168], [7.697, 2.294, 16.944], [9.47, 6.475, 11.884], [2.782, 6.004, 19.451], [2.967, 9.596, 19.748], [7.782, 9.564, 17.086], [5.543, 4.337, 20.623], [9.292, 0.697, 18.749], [6.296, 0.651, 16.803], [2.181, 7.08, 13.97], [5.202, 9.27, 16.481], [3.813, 5.734, 17.844], [4.517, 5.847, 14.141], [8.235, 2.535, 13.816], [3.494, 2.1, 15.601]]}, "structure_after_r2SCAN": {"cell_angstrom": [10.5, 10.5, 30.0], "elements": "Si Si O O O O O Si O O Si O O O Si O O O Si O O Si Si O O O O Si O O O O Si O Si O Si O Si O O O O O Si O Si Si Si O O Si Si O O O O O O Si O O O O O Si O Si Si O Si O O O O Hf O Hf Hf Hf O O O O O O Hf Hf Hf O O O Hf Hf Hf O O O O O Hf O O O O Hf Hf O O Hf O Hf O O O Hf Hf O O O Hf Hf O O Hf O Hf Hf O Hf O Hf O O O O O O O O O O O O O O Ga O O Ga O O O O O O O In In Ga O In Ga Ga O In O In In O O O O Ga", "tags": "000111010100000011001001000110110001111011011111100000000101101100010110222122122112112112122112112122221111222212121212121111222122111111112222111111111111111111111111111111", "positions_angstrom": [[7.484, 8.54, 6.267], [7.099, 0.85, 6.255], [1.597, 6.34, 5.924], [8.236, 9.03, 11.044], [5.045, 4.219, 12.145], [7.79, 0.693, 12.117], [4.735, 9.194, 8.933], [0.614, 7.909, 17.25], [6.748, 2.186, 5.389], [0.113, 0.348, 10.986], [2.865, 2.581, 6.392], [6.34, 3.605, 7.5], [8.898, 7.745, 6.314], [1.711, 3.65, 5.955], [1.023, 4.974, 6.566], [5.766, 0.5, 7.155], [4.369, 6.872, 10.896], [7.085, 2.932, 11.358], [5.43, 6.338, 6.03], [4.28, 2.982, 5.752], [5.646, 9.652, 11.847], [6.027, 9.98, 8.406], [9.657, 0.68, 8.086], [9.702, 2.617, 11.47], [5.428, 6.012, 7.646], [2.886, 7.628, 7.881], [1.308, 4.886, 8.168], [3.113, 5.888, 10.766], [1.8, 6.552, 10.156], [9.919, 5.189, 6.374], [6.682, 0.209, 9.694], [9.765, 4.613, 15.15], [6.574, 5.019, 8.282], [10.076, 2.051, 8.88], [5.82, 3.424, 5.959], [1.785, 2.388, 10.338], [7.059, 10.134, 11.163], [3.464, 3.696, 14.252], [9.985, 6.189, 15.098], [6.456, 7.503, 5.601], [4.619, 2.489, 10.196], [10.112, 5.225, 10.327], [7.07, 8.876, 7.815], [8.565, 6.99, 15.255], [5.723, 3.559, 10.823], [6.239, 4.729, 9.819], [8.28, 2.243, 12.188], [4.029, 4.781, 13.241], [9.791, 9.483, 10.572], [3.097, 2.569, 7.991], [2.08, 8.963, 5.795], [1.762, 10.338, 6.626], [2.645, 7.499, 6.277], [8.332, 1.097, 7.275], [2.472, 10.2, 8.069], [7.482, 9.965, 5.455], [10.321, 6.966, 8.325], [2.714, 9.054, 10.335], [4.007, 6.961, 5.587], [0.615, 5.883, 9.269], [2.754, 5.522, 12.409], [2.395, 1.121, 5.871], [9.493, 9.866, 9.015], [3.309, 4.527, 9.942], [0.201, 0.15, 6.955], [9.241, 6.435, 7.204], [7.943, 5.784, 7.895], [0.212, 1.888, 10.417], [3.154, 8.936, 8.803], [10.58, 8.24, 11.176], [3.141, 2.946, 9.574], [5.884, 4.93, 5.303], [6.189, 4.539, 22.309], [6.191, 8.039, 22.303], [8.716, 1.046, 22.504], [8.545, 6.276, 19.034], [8.713, 8.044, 22.5], [4.932, 1.039, 23.887], [5.783, 1.13, 20.217], [10.182, 4.541, 23.898], [3.462, 8.036, 22.494], [0.311, 6.666, 13.737], [3.515, 8.826, 13.109], [0.942, 1.052, 22.305], [9.638, 4.526, 18.665], [10.065, 6.314, 20.363], [4.934, 4.537, 23.892], [8.532, 2.775, 18.807], [5.858, 8.117, 20.222], [6.222, 2.791, 24.266], [5.313, 1.287, 14.812], [0.938, 4.539, 22.316], [10.182, 8.042, 23.887], [6.737, 6.39, 14.054], [0.68, 4.43, 20.154], [3.783, 2.785, 24.321], [10.026, 2.68, 20.285], [6.771, 4.583, 15.07], [0.974, 9.794, 24.25], [4.838, 9.836, 20.651], [2.35, 9.79, 22.782], [0.94, 8.038, 22.305], [3.466, 1.042, 22.496], [3.783, 9.787, 24.308], [7.393, 6.325, 20.663], [0.735, 1.035, 20.048], [3.26, 2.832, 18.699], [7.264, 7.998, 18.711], [9.032, 6.297, 24.32], [10.186, 1.043, 23.89], [6.193, 1.049, 22.307], [2.346, 2.789, 22.795], [7.338, 9.833, 20.58], [6.222, 9.79, 24.254], [2.084, 2.662, 20.633], [7.598, 6.292, 22.792], [0.955, 0.68, 16.925], [8.714, 4.542, 22.512], [2.839, 7.85, 15.686], [3.784, 6.292, 24.318], [0.706, 8.04, 20.234], [7.601, 9.794, 22.79], [4.784, 3.0, 20.052], [7.113, 4.71, 18.45], [8.465, 9.78, 18.857], [4.15, 0.967, 18.847], [4.931, 8.036, 23.882], [2.346, 6.286, 22.794], [9.035, 9.793, 24.318], [4.417, 7.832, 16.766], [0.972, 6.294, 24.266], [7.598, 2.793, 22.797], [10.023, 9.753, 20.23], [1.404, 2.19, 18.266], [4.275, 8.405, 18.692], [6.742, 8.468, 14.104], [7.353, 2.74, 20.513], [2.081, 6.443, 20.693], [1.735, 7.578, 18.42], [2.272, 4.639, 18.915], [9.034, 2.792, 24.326], [6.222, 6.291, 24.259], [0.974, 2.789, 24.269], [3.462, 4.538, 22.509], [2.078, 9.692, 20.722], [0.414, 6.582, 16.372], [8.306, 3.556, 15.156], [4.446, 3.088, 16.976], [7.913, 5.965, 12.63], [4.13, 8.636, 11.355], [1.728, 10.281, 18.472], [2.387, 1.277, 15.774], [0.525, 9.273, 16.415], [4.78, 6.356, 20.193], [7.021, 0.966, 18.596], [9.787, 7.966, 18.333], [6.186, 6.942, 16.215], [5.128, 9.82, 14.018], [5.732, 4.8, 16.832], [7.362, 8.425, 15.887], [7.956, 2.576, 16.709], [9.63, 6.558, 11.792], [3.19, 6.276, 19.147], [3.372, 9.881, 19.371], [8.098, 9.846, 16.724], [5.966, 4.644, 20.266], [9.69, 0.984, 18.351], [6.601, 0.904, 16.487], [2.319, 7.306, 13.813], [5.456, 9.521, 16.195], [4.172, 5.96, 17.56], [4.686, 6.08, 13.968], [8.378, 2.473, 13.757], [3.824, 2.305, 15.348]]}, "run_times": ["melt and quench of 2 cells with the learned potential PET-MAD, 64 runs (174 atoms): 2,272 to 5,808 s each on 4 vCPUs (AMD EPYC, Intel Xeon).", "r²SCAN relaxation, 127 runs (174 atoms): 98 to 1,355 s each on 16 vCPUs (AMD EPYC, Intel Xeon).", "HSE06 single point, 4 runs (174 atoms): 565 to 763 s each on 16 vCPUs (AMD EPYC)."]}